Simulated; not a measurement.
{"series": "Loss of Cl from SnClₙF₄₋ₙ as a radical, in the gas", "what_changes": "the number of Cl ligands, n", "about": "These values are gathered from the members' own records, and the series may have further members that aren't given here. A pair of members is compared in the methods that have both. The methods disagree on it if two put it in opposite orders, each by more than any stated margin, and it's otherwise too close to tell if one is within that margin. Signs are counted likewise. A percentage is null where the mean size is within the margin. Agreement between methods doesn't show that they're right.", "quantities": [{"quantity": "the reaction's enthalpy at 298 K, in kJ/mol", "methods_and_checks": ["Single points, in Gaussian bases, on PBE0-D3(BJ) structures, with shared vibrational and spin–orbit terms. CCSD(T) is in a triple-zeta basis, with MP2's correction to quadruple zeta. A member may never have been made. The check that follows covers only the members that are marked as within it. On 36 measured main-group bond enthalpies (nearly all to H, halogens or alkyls, and none of them to Ga or In), ωB97M-V is off by a mean of 10 kJ/mol (3.1%), and passes the marks that were set beforehand."], "members": [{"member": "SnF3Cl", "note": "It's within the check.", "ωB97M-V": 349.0, "PBE0-D3(BJ)": 343.7, "r²SCAN-D4": 343.0, "ωB97M(2)": 350.7, "CCSD(T)": 350.0}, {"member": "SnF2Cl2", "note": "It's within the check.", "ωB97M-V": 350.0, "PBE0-D3(BJ)": 343.8, "r²SCAN-D4": 343.0, "ωB97M(2)": 352.2, "CCSD(T)": 349.6}, {"member": "SnFCl3", "note": "It's within the check.", "ωB97M-V": 349.9, "PBE0-D3(BJ)": 342.9, "r²SCAN-D4": 341.9, "ωB97M(2)": 352.8, "CCSD(T)": 348.3}, {"member": "SnCl4", "note": "It's within the check.", "ωB97M-V": 348.8, "PBE0-D3(BJ)": 341.0, "r²SCAN-D4": 339.5, "ωB97M(2)": 352.1, "CCSD(T)": 346.0}], "agreement": {"margin": 4.0, "all methods": {"on_each_member's_sign": {"agree": 4, "disagree": 0}, "on_each_pair's_order": {"agree": 0, "disagree": 0, "too_close_to_tell": 6}}, "PBE0-D3(BJ) against ωB97M-V": {"on_each_member's_sign": {"agree": 4, "disagree": 0}, "on_each_pair's_order": {"agree": 0, "disagree": 0, "too_close_to_tell": 6}, "mean_difference": -6.58, "mean_absolute_difference_as_percent_of_the_mean_size": 1.9, "mean_absolute_difference_in_changes_between_members_as_percent_of_their_mean_size": null}, "r²SCAN-D4 against ωB97M-V": {"on_each_member's_sign": {"agree": 4, "disagree": 0}, "on_each_pair's_order": {"agree": 0, "disagree": 0, "too_close_to_tell": 6}, "mean_difference": -7.58, "mean_absolute_difference_as_percent_of_the_mean_size": 2.2, "mean_absolute_difference_in_changes_between_members_as_percent_of_their_mean_size": null}, "ωB97M(2) against ωB97M-V": {"on_each_member's_sign": {"agree": 4, "disagree": 0}, "on_each_pair's_order": {"agree": 0, "disagree": 0, "too_close_to_tell": 6}, "mean_difference": 2.53, "mean_absolute_difference_as_percent_of_the_mean_size": 0.7, "mean_absolute_difference_in_changes_between_members_as_percent_of_their_mean_size": null}, "CCSD(T) against ωB97M-V": {"on_each_member's_sign": {"agree": 4, "disagree": 0}, "on_each_pair's_order": {"agree": 0, "disagree": 0, "too_close_to_tell": 6}, "mean_difference": -0.95, "mean_absolute_difference_as_percent_of_the_mean_size": 0.4, "mean_absolute_difference_in_changes_between_members_as_percent_of_their_mean_size": null}}}, {"quantity": "the length of the bond that breaks, in Å", "methods_and_checks": ["Relaxed in PBE0-D3(BJ), in the DFT code. On 33 measured gas-phase bond lengths, PBE0-D3(BJ) is off by a mean of 0.009 Å (0.5%), and passes the marks that were set beforehand."], "members": [{"member": "SnF3Cl", "PBE0-D3(BJ)": 2.264}, {"member": "SnF2Cl2", "PBE0-D3(BJ)": 2.273}, {"member": "SnFCl3", "PBE0-D3(BJ)": 2.282}, {"member": "SnCl4", "PBE0-D3(BJ)": 2.29}]}]}